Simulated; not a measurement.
{"series": "Guests put into the same voids of amorphous ZrB₂, in which only the guest changes", "guest": "Sn", "host": "amorphous ZrB₂", "what": "One extra Sn atom, put in turn into each cell's roomiest void and the roomiest that lies 4.5 Å or more from that, and the lowest way that was found out of the place in which it comes to rest. That can be the site of a host atom, which it has pushed away. These are single hops, often uphill or with neighbours moving too, and not a path across the film.", "method": "Plane-wave PAW DFT in our DFT code, in neutral cells at the host's own lattice, with a Gaussian smearing of 0.1 eV and no vibrational terms. r²SCAN relaxed the atoms to about 0.025 eV/Å, and ran climbing-image elastic bands to 0.06, at the one k-point (¼, ¼, ¼) and without the program's default test that a top has only one unstable direction. Its energies are single points with a search for lower electronic states, on a shifted 2×2×2 mesh, with a smooth cutoff centred on 510 eV, and are extrapolated to no smearing. PBEsol and RPBE have the same structures, scaled to the host's volume in that functional, with no relaxation or search of their own, so a very low barrier can come out negative. They start from r²SCAN's state, or for a foreign guest from V to Ni afresh, with a moment on it.", "search": "The learned potential PET-MAD-S 1.6 let the guest fall, up to six times, to any lower state that it found within 2 Å or behind a barrier under 0.3 eV. It then pulled it in up to 16 directions until it rested in a well 2 Å or more away, and relaxed up to six of those paths. r²SCAN ran up to four of the lowest. From r²SCAN's start, another learned potential then made bands to up to 32 points around the guest, and r²SCAN ran up to three of the lowest. Where r²SCAN met a lower start, both searches proposed again from there, for up to six rounds in all. r²SCAN's lowest band from the last start that moves the guest 1.8 Å or more is given, with any that ends in a well preferred. In 1 of the voids a like guest's result pointed to a much lower path or site, so its path, or its whole structure with this guest in its place, was tried too, with more rounds from any lower start. ", "definitions": "The solution energy is the cell's with the guest, less the host's and that of an atom of the guest's element. Where the host relaxed to a lower state once the guest was taken out, that state is the reference (host_settled_by_eV). The barrier is the path's top over its start, and the top over the element is the sum of those two. Any settling of the glass along the path counts in its top and end. An element's reference is its crystal, relaxed in each functional: white (β) Sn. A rate is (kT/h) exp(−barrier/kT), with that prefactor assumed, for a guest that is already at the start. It ignores the hop back, and so is no rate of diffusion. Neighbours lie within 0.45 Å of the sum of the two covalent radii. Charges and volumes are Bader's, and are null where the program warned of unstable basins at or beside the guest, and for Be, whose charges proved erratic. Moments are Hirshfeld's, and in a host that is otherwise no magnet a small one on the cell alone may be an artefact. atoms_near lists those within 3.6 Å of the guest, by their x, y and z from it in Å. band is at the one k-point, and gives each image's distance of the guest from its start in Å, and its energy in eV. Of the other bands, an unfinished one was usually stopped as too high, so its top is no saddle, and one to no well ends under 0.05 eV below its top. band's_warnings are the program's own codes. estimated_change_at_a_relaxed_volume_eV comes from the pressures and the bulk modulus, and isn't included in any value.", "lab_check": "This missed its check. It rests on three loose measurements of Cu's activation energy, with a mark of 25% on average. The last probably includes the energy of solution, and our mean top over the element is 58% under it. We found no value that we could use for amorphous Ta–N, Ta–Si–N, Ti–Si–N, W–N or a carbide. In 32 scored cases in metallic glasses the same barrier was on average 53% off, and too low in all. So these single hops' barriers and rates shouldn't be taken for those of long-range diffusion. No solution energy was checked.", "known_errors": "Sites differ, so in nitrides and carbides a case's mean solution energy has a standard error of about 0.24 eV (34% of its typical size), and its mean barrier one of 0.23 eV (18%). In other hosts those are 0.16 eV (26%) and 0.18 eV (16%). A missed path leaves a barrier too high, and a missed site leaves a solution energy too high and usually its barrier too low. A settling of the glass that no run exposed counts as binding, and leaves a solution energy too low. The later rounds of the search lowered the first round's top by over 0.1 eV in 161 of 791 voids. In 5% of hops the motion across the top is chiefly the host's, so the barrier of the guest's own step may differ. In 15 cases, a search twice as hard from another seed moved 90 solution energies by a mean of 0.24 eV (31% of their mean size): 22 down and 14 up by over 0.1 eV, and at worst by 2.0. It moved 88 barriers by a mean of 0.29 eV (22% of their mean size): 22 down and 24 up by over 0.1 eV, and at worst by 2.5. It moved those 15 cases' mean barriers by a mean of 0.16 eV (12% of their mean size). Going from the one k-point to the mesh moved 1309 barriers of voids and vacancies by a mean of 0.05 eV (5% of their mean size), and a 3×3×3 mesh then moved 16 voids' barriers by a mean of 0.02 eV (1% of their mean size). VASP's r²SCAN, on the same structures, differed from 23 barriers by a mean of 0.005 eV (0.5% of their mean size). The test of a top's order left 13 voids' barriers unchanged, 12 of them in metallic glasses. Three more, in trial cells of nitrides, gave no comparison, as the repeat found a lower start. No larger cell was tried.", "the_host": {"cells": "3 periodic cells with no surface, chosen from four or five for a low energy and no strong Bragg peak, though so small a cell can be partly ordered or demixed. Learned potentials quenched them from the melt (NEP89, under 1 GPa, at about 9 and 40 K/ps). The learned PET-MAD-S 1.6 annealed each briefly and kept whichever of 600 or more local disturbances, swaps of unlike atoms among them, lowered it, and r²SCAN relaxed it to about zero stress. Such a glass can still settle further, and a deposited film can be more porous, less pure or crystalline.", "atoms_in_a_cell": {"B": 80, "Zr": 40}, "in_r²SCAN_without_spin": {"density_g_cm3": 5.58, "one_cell's_rough_bulk_modulus_GPa": 190, "states_at_the_Fermi_level_per_eV_and_atom": 0.25, "mean_Bader_charges_e": {"B": -0.79, "Zr": 1.57}}}, "over_the_voids": {"solution_energy_eV": {"count": 6, "mean": {"r²SCAN": 1.5, "PBEsol": 1.32, "RPBE": 1.54}, "r²SCAN's_range": [-0.16, 3.57], "r²SCAN's_standard_error": 0.51, "methods'_agreement_beyond_0.05_eV": {"on_each_member's_sign": {"agree": 5, "disagree": 1}, "on_each_pair's_order": {"agree": 15, "disagree": 0}}}, "barrier_eV": {"count": 6, "mean": {"r²SCAN": 3.44, "PBEsol": 3.51, "RPBE": 3.3}, "r²SCAN's_range": [1.83, 4.57], "r²SCAN's_standard_error": 0.49, "methods'_agreement_beyond_0.05_eV": {"on_each_member's_sign": {"agree": 6, "disagree": 0}, "on_each_pair's_order": {"agree": 15, "disagree": 0}}}, "top_over_the_element_eV": {"count": 6, "mean": {"r²SCAN": 4.94, "PBEsol": 4.82, "RPBE": 4.84}, "r²SCAN's_range": [1.95, 8.05], "r²SCAN's_standard_error": 0.84, "methods'_agreement_beyond_0.05_eV": {"on_each_member's_sign": {"agree": 6, "disagree": 0}, "on_each_pair's_order": {"agree": 15, "disagree": 0}}}}, "voids": [{"cell": 1, "took_the_site_of_a_host_atom": "B", "doubts": ["Some of these results are doubtful; see the notes after them."], "solution_energy_eV": {"r²SCAN": 1.5, "PBEsol": 1.34, "RPBE": 1.58}, "barrier_eV": {"r²SCAN": 4.57, "PBEsol": 4.82, "RPBE": 4.43}, "top_over_the_element_eV": {"r²SCAN": 6.07, "PBEsol": 6.16, "RPBE": 6.01}, "end_over_start_eV": {"r²SCAN": 4.35, "PBEsol": 4.61, "RPBE": 4.24}, "log10_of_the_hop's_rate_per_s": {"100 °C": {"r²SCAN": -48.9, "PBEsol": -52.2, "RPBE": -47.0, "spread": 5.2}, "400 °C": {"r²SCAN": -21.1, "PBEsol": -23.0, "RPBE": -20.0, "spread": 3.0}}, "in_r²SCAN": {"start's_distance_from_the_void_Å": 1.3, "at_the_start": {"neighbours": {"B": {"count": 3, "shortest_Å": 2.41, "mean_Å": 2.49}, "Zr": {"count": 8, "shortest_Å": 2.85, "mean_Å": 3.08}}, "charge_e": -0.27, "volume_Å³": 21.3, "moment_μB": 0.0, "atoms_near": "B -2.09 0.13 -1.18; B 1.58 -1.54 -1.13; B 1.38 -0.25 -2.18; B 0.96 2.50 -0.55; Zr -1.63 2.34 0.09; Zr 1.59 -1.98 1.34; Zr 1.25 1.61 2.14; Zr -0.73 -1.89 -2.18; B 0.31 -0.59 3.00; Zr 2.96 0.82 -0.37; Zr -0.21 1.37 -2.81; B -0.58 -2.03 2.35; Zr -2.74 -0.76 1.53; B -3.02 -1.31 -1.18; Zr -1.83 -3.06 0.19; B -2.58 1.54 -1.95"}, "host_atoms_displaced_over_1_Å_at_the_start": {"B": 5}, "rise_in_the_cell's_pressure_on_insertion_GPa": 3.07, "estimated_change_at_a_relaxed_volume_eV": {"solution_energy": -0.22, "barrier": -0.39}, "at_the_top": {"neighbours": {"B": {"count": 3, "shortest_Å": 2.24, "mean_Å": 2.28}, "Zr": {"count": 7, "shortest_Å": 2.74, "mean_Å": 3.01}}, "charge_e": -0.3, "volume_Å³": 22.1, "moment_μB": 0.0, "atoms_near": "B -0.63 -2.03 -0.72; B -1.06 -1.78 0.94; B 2.22 -0.40 0.57; Zr -1.71 2.07 0.56; Zr 1.43 2.12 -1.10; B -0.66 -1.34 2.49; Zr -2.44 -0.42 -1.61; Zr 1.65 -1.73 -1.74; Zr 0.49 1.64 2.55; Zr 1.08 -2.78 1.03; B 3.13 0.13 -0.88; Zr -2.92 -0.58 1.63; B 0.30 3.37 0.62; B 2.20 0.11 2.74; B 2.63 -1.24 2.05"}, "moving_most_across_the_top": "B, 3.5 Å from the guest", "at_the_end": {"neighbours": {"B": {"count": 3, "shortest_Å": 2.22, "mean_Å": 2.27}, "Zr": {"count": 7, "shortest_Å": 2.72, "mean_Å": 3.0}}, "charge_e": -0.31, "volume_Å³": 22.1, "moment_μB": 0.0}, "jump_Å": 3.01, "neighbours_left_behind": 8, "other_atoms_that_moved_over_1_Å": ["B 3.8", "B 1.3", "B 1.2"], "band": [[0.0, 0.0], [0.1, 0.03], [0.1, 0.43], [0.1, 0.65], [0.1, 1.86], [0.3, 1.85], [1.3, 2.94], [2.5, 3.96], [3.2, 4.42], [3.1, 4.63], [3.0, 4.39]], "other_bands'_tops_eV": ["7.02", "6.99 (unfinished)", "8.33 (unfinished)"], "moved_with_spin": false, "rise_in_the_cell's_pressure_from_start_to_top_GPa": 2.12}, "notes_on_the_results": {"doubts": ["The motion across the top is chiefly that of other atoms, so the barrier of the hopping atom's own step may differ."]}}, {"cell": 1, "took_the_site_of_a_host_atom": "B", "solution_energy_eV": {"r²SCAN": 0.9, "PBEsol": 0.79, "RPBE": 0.97}, "barrier_eV": {"r²SCAN": 4.03, "PBEsol": 4.25, "RPBE": 3.86}, "top_over_the_element_eV": {"r²SCAN": 4.93, "PBEsol": 5.05, "RPBE": 4.83}, "end_over_start_eV": {"r²SCAN": 3.54, "PBEsol": 3.79, "RPBE": 3.47}, "log10_of_the_hop's_rate_per_s": {"100 °C": {"r²SCAN": -41.5, "PBEsol": -44.6, "RPBE": -39.3, "spread": 5.3}, "400 °C": {"r²SCAN": -17.0, "PBEsol": -18.7, "RPBE": -15.8, "spread": 2.9}}, "in_r²SCAN": {"start's_distance_from_the_void_Å": 1.4, "at_the_start": {"neighbours": {"B": {"count": 3, "shortest_Å": 2.35, "mean_Å": 2.5}, "Zr": {"count": 7, "shortest_Å": 2.9, "mean_Å": 3.11}}, "charge_e": -0.16, "volume_Å³": 22.6, "moment_μB": 0.0, "atoms_near": "B -1.80 0.33 -1.48; B 1.99 -0.47 1.45; B -1.46 0.80 2.05; B 2.33 1.18 1.24; Zr 1.21 1.93 -1.80; B -0.87 -2.77 0.63; Zr -0.03 -1.39 2.65; Zr -2.74 -1.12 0.74; B 1.42 0.80 2.59; Zr 1.65 -2.60 0.22; Zr 0.24 2.85 1.19; Zr -1.23 -1.95 -2.13; B -1.00 0.61 -3.03; Zr -3.07 1.61 0.11"}, "host_atoms_displaced_over_1_Å_at_the_start": {"B": 4}, "rise_in_the_cell's_pressure_on_insertion_GPa": 3.05, "estimated_change_at_a_relaxed_volume_eV": {"solution_energy": -0.22, "barrier": -0.35}, "at_the_top": {"neighbours": {"B": {"count": 1, "shortest_Å": 2.24, "mean_Å": 2.24}, "Zr": {"count": 5, "shortest_Å": 2.65, "mean_Å": 3.01}}, "charge_e": -0.12, "volume_Å³": 23.4, "moment_μB": 0.0, "atoms_near": "B -2.09 0.16 0.80; Zr 1.29 2.25 0.50; B 1.69 0.96 -1.86; Zr -1.52 -2.26 0.26; B -2.67 -0.14 -0.81; B 0.31 0.42 -2.87; Zr 1.87 -1.90 -1.33; B -2.07 -1.39 -1.90; B 1.54 0.85 2.66; Zr -2.15 2.42 -0.13; B 3.11 0.63 -0.89; Zr -0.26 2.61 -2.24"}, "moving_most_across_the_top": "the guest", "at_the_end": {"neighbours": {"B": {"count": 5, "shortest_Å": 2.34, "mean_Å": 2.44}, "Zr": {"count": 7, "shortest_Å": 2.81, "mean_Å": 3.01}}, "charge_e": -0.11, "volume_Å³": 21.6, "moment_μB": 0.0}, "jump_Å": 3.02, "neighbours_left_behind": 7, "other_atoms_that_moved_over_1_Å": ["B 2.4", "B 1.3", "B 1.1", "B 1.0"], "band": [[0.0, 0.0], [0.0, 0.1], [0.1, 0.84], [0.1, 1.5], [0.2, 2.32], [0.2, 2.46], [0.8, 2.97], [1.6, 3.65], [2.2, 4.06], [2.7, 3.8], [3.0, 3.57]], "other_bands'_tops_eV": ["6.00 (unfinished)"], "moved_with_spin": false, "rise_in_the_cell's_pressure_from_start_to_top_GPa": 1.95}}, {"cell": 2, "solution_energy_eV": {"r²SCAN": 1.14, "PBEsol": 0.88, "RPBE": 1.21}, "barrier_eV": {"r²SCAN": 3.6, "PBEsol": 3.65, "RPBE": 3.43}, "top_over_the_element_eV": {"r²SCAN": 4.74, "PBEsol": 4.54, "RPBE": 4.64}, "end_over_start_eV": {"r²SCAN": 3.04, "PBEsol": 3.18, "RPBE": 2.97}, "log10_of_the_hop's_rate_per_s": {"100 °C": {"r²SCAN": -35.7, "PBEsol": -36.4, "RPBE": -33.5, "spread": 2.9}, "400 °C": {"r²SCAN": -13.8, "PBEsol": -14.2, "RPBE": -12.6, "spread": 1.6}}, "in_r²SCAN": {"start's_distance_from_the_void_Å": 0.4, "at_the_start": {"neighbours": {"B": {"count": 4, "shortest_Å": 2.43, "mean_Å": 2.54}, "Zr": {"count": 6, "shortest_Å": 2.79, "mean_Å": 2.89}}, "charge_e": -0.46, "volume_Å³": 21.9, "moment_μB": 0.0, "atoms_near": "B 2.19 -0.02 1.06; B -1.11 2.05 1.04; B 1.37 1.22 1.82; B -1.85 -1.82 -0.09; Zr 1.68 1.41 -1.73; Zr -0.59 -1.26 -2.46; Zr -2.15 -0.03 1.83; B -0.14 1.54 2.43; Zr 0.60 -1.03 2.64; Zr 0.74 -2.88 -0.02; Zr -1.73 1.84 -1.68; B -3.00 -0.66 -0.54; B 2.70 -1.67 1.46"}, "host_atoms_displaced_over_1_Å_at_the_start": {"B": 3}, "rise_in_the_cell's_pressure_on_insertion_GPa": 2.42, "estimated_change_at_a_relaxed_volume_eV": {"solution_energy": -0.14, "barrier": -0.18}, "at_the_top": {"neighbours": {"B": {"count": 2, "shortest_Å": 2.15, "mean_Å": 2.41}, "Zr": {"count": 6, "shortest_Å": 2.49, "mean_Å": 2.99}}, "charge_e": -0.34, "volume_Å³": 22.3, "moment_μB": 0.0, "atoms_near": "B -1.46 0.02 1.58; Zr 1.58 -0.95 -1.67; Zr 0.43 1.73 1.93; B 0.28 1.19 -2.38; B 1.08 -1.00 2.24; B -1.94 1.59 1.01; Zr -2.25 -0.43 -1.58; B -0.43 -0.62 2.82; B 1.87 -2.18 1.34; Zr 2.96 0.00 1.14; B -3.07 0.30 1.10; Zr 2.33 2.09 -1.10; B -3.11 1.44 -0.44; Zr -1.18 3.26 -0.70"}, "moving_most_across_the_top": "the guest", "at_the_end": {"neighbours": {"B": {"count": 3, "shortest_Å": 2.23, "mean_Å": 2.34}, "Zr": {"count": 6, "shortest_Å": 2.58, "mean_Å": 2.91}}, "charge_e": -0.47, "volume_Å³": 20.8, "moment_μB": 0.0}, "jump_Å": 3.01, "neighbours_left_behind": 7, "other_atoms_that_moved_over_1_Å": [], "band": [[0.0, 0.0], [0.4, 0.28], [0.9, 1.31], [1.6, 2.77], [2.2, 3.45], [2.7, 3.12], [3.0, 2.91]], "other_bands'_tops_eV": ["3.45", "3.47", "5.38 (unfinished)", "6.28 (unfinished)"], "moved_with_spin": false, "rise_in_the_cell's_pressure_from_start_to_top_GPa": 1.29}}, {"cell": 2, "took_the_site_of_a_host_atom": "B", "solution_energy_eV": {"r²SCAN": 3.57, "PBEsol": 3.03, "RPBE": 3.46}, "barrier_eV": {"r²SCAN": 4.48, "PBEsol": 4.61, "RPBE": 4.29}, "top_over_the_element_eV": {"r²SCAN": 8.05, "PBEsol": 7.64, "RPBE": 7.76}, "end_over_start_eV": {"r²SCAN": 4.29, "PBEsol": 4.33, "RPBE": 4.12}, "log10_of_the_hop's_rate_per_s": {"100 °C": {"r²SCAN": -47.7, "PBEsol": -49.4, "RPBE": -45.1, "spread": 4.3}, "400 °C": {"r²SCAN": -20.4, "PBEsol": -21.4, "RPBE": -19.0, "spread": 2.4}}, "in_r²SCAN": {"start's_distance_from_the_void_Å": 1.6, "at_the_start": {"neighbours": {"B": {"count": 4, "shortest_Å": 2.32, "mean_Å": 2.5}, "Zr": {"count": 8, "shortest_Å": 2.87, "mean_Å": 2.96}}, "charge_e": -0.46, "volume_Å³": 21.0, "moment_μB": 0.0, "atoms_near": "B -2.06 0.43 0.98; B -2.17 1.24 -0.42; B 1.21 2.23 0.11; B 2.09 -1.52 0.22; Zr 0.66 -2.07 -1.88; Zr 2.02 0.47 2.01; Zr 2.55 0.65 -1.20; Zr -2.48 -1.33 -0.82; Zr -0.25 2.26 -1.89; Zr -0.24 -2.71 1.15; Zr -0.95 -0.12 2.94; Zr -1.05 2.53 1.44; B 0.96 -1.60 2.79; B -2.97 -0.75 1.75"}, "host_atoms_displaced_over_1_Å_at_the_start": {"B": 3}, "rise_in_the_cell's_pressure_on_insertion_GPa": 2.41, "estimated_change_at_a_relaxed_volume_eV": {"solution_energy": -0.13, "barrier": -0.23}, "at_the_top": {"neighbours": {"B": {"count": 4, "shortest_Å": 2.12, "mean_Å": 2.37}, "Zr": {"count": 4, "shortest_Å": 2.61, "mean_Å": 2.76}}, "charge_e": 0.03, "volume_Å³": 19.6, "moment_μB": 0.0, "atoms_near": "B -1.88 0.71 -0.67; B 1.25 -0.28 -1.86; B 0.83 -1.84 -1.52; B -2.36 -0.91 -0.48; Zr 0.30 -2.35 1.09; Zr -0.87 2.42 0.97; Zr 2.09 0.72 1.73; Zr 0.09 1.73 -2.30; B 2.40 0.87 -1.35; B 0.01 -0.98 -2.79; B 1.86 2.27 -0.38; B -2.25 2.29 -1.15; B 1.36 -3.20 -0.81; B -2.22 -2.79 0.11"}, "moving_most_across_the_top": "B, 3.0 Å from the guest", "at_the_end": {"neighbours": {"B": {"count": 4, "shortest_Å": 2.13, "mean_Å": 2.34}, "Zr": {"count": 4, "shortest_Å": 2.64, "mean_Å": 2.76}}, "charge_e": 0.06, "volume_Å³": 19.3, "moment_μB": 0.0}, "jump_Å": 2.99, "neighbours_left_behind": 9, "other_atoms_that_moved_over_1_Å": ["B 2.0", "Zr 1.2", "B 1.1"], "band": [[0.0, 0.0], [0.1, 0.04], [0.2, 0.2], [0.7, 0.89], [1.1, 1.63], [1.4, 2.47], [1.9, 3.59], [2.3, 4.22], [2.7, 4.42], [2.9, 4.5], [3.0, 4.31]], "other_bands'_tops_eV": ["7.31", "7.40", "9.32", "5.25 (unfinished)", "7.78 (unfinished)"], "moved_with_spin": false, "rise_in_the_cell's_pressure_from_start_to_top_GPa": 1.59}}, {"cell": 3, "took_the_site_of_a_host_atom": "B", "solution_energy_eV": {"r²SCAN": -0.16, "PBEsol": 0.12, "RPBE": -0.01}, "barrier_eV": {"r²SCAN": 2.11, "PBEsol": 1.94, "RPBE": 1.96}, "top_over_the_element_eV": {"r²SCAN": 1.95, "PBEsol": 2.06, "RPBE": 1.95}, "end_over_start_eV": {"r²SCAN": 1.63, "PBEsol": 1.58, "RPBE": 1.58}, "log10_of_the_hop's_rate_per_s": {"100 °C": {"r²SCAN": -15.6, "PBEsol": -13.3, "RPBE": -13.5, "spread": 2.3}, "400 °C": {"r²SCAN": -2.6, "PBEsol": -1.4, "RPBE": -1.5, "spread": 1.2}}, "in_r²SCAN": {"start's_distance_from_the_void_Å": 1.8, "at_the_start": {"neighbours": {"B": {"count": 3, "shortest_Å": 2.45, "mean_Å": 2.58}, "Zr": {"count": 7, "shortest_Å": 2.95, "mean_Å": 3.16}}, "charge_e": -0.46, "volume_Å³": 25.8, "moment_μB": 0.0, "atoms_near": "B -1.92 0.92 1.23; B -1.66 -0.62 1.95; B 1.92 0.78 -1.67; Zr 2.39 1.36 1.06; B 2.77 -0.51 -1.06; Zr 0.45 -2.98 -0.49; B -1.74 -2.17 1.29; Zr -1.62 1.26 -2.33; B 0.76 1.59 -2.57; Zr -0.29 3.08 0.43; Zr 0.68 -1.91 2.40; Zr -3.22 -0.79 -0.14; Zr -0.29 1.02 3.26"}, "host_atoms_displaced_over_1_Å_at_the_start": {"B": 7, "Zr": 2}, "rise_in_the_cell's_pressure_on_insertion_GPa": 4.9, "estimated_change_at_a_relaxed_volume_eV": {"solution_energy": -0.52, "barrier": -0.12}, "at_the_top": {"neighbours": {"B": {"count": 3, "shortest_Å": 2.22, "mean_Å": 2.46}, "Zr": {"count": 5, "shortest_Å": 2.71, "mean_Å": 3.16}}, "charge_e": -0.01, "volume_Å³": 24.6, "moment_μB": 0.0, "atoms_near": "B -0.42 2.17 -0.22; B 1.72 -1.87 0.30; B 2.57 -0.34 0.26; Zr -0.73 -2.61 0.17; B -0.25 2.04 -1.85; B 2.48 1.19 -0.45; Zr 1.23 1.79 1.89; Zr 0.54 -1.10 -3.06; Zr -2.64 1.65 -1.45; Zr -0.33 -1.49 3.15; B -0.92 1.12 -3.19"}, "moving_most_across_the_top": "the guest", "at_the_end": {"neighbours": {"B": {"count": 4, "shortest_Å": 2.27, "mean_Å": 2.41}, "Zr": {"count": 5, "shortest_Å": 2.88, "mean_Å": 3.15}}, "charge_e": 0.04, "volume_Å³": 23.8, "moment_μB": 0.0}, "jump_Å": 2.12, "neighbours_left_behind": 6, "other_atoms_that_moved_over_1_Å": ["B 1.7", "B 1.4"], "band": [[0.0, 0.0], [0.1, 0.21], [0.1, 0.63], [0.1, 1.0], [0.1, 0.94], [0.1, 1.09], [0.3, 1.43], [0.9, 2.0], [1.4, 2.19], [1.8, 1.97], [2.1, 1.77]], "other_bands'_tops_eV": ["2.74", "2.71 (to no well)"], "moved_with_spin": false, "rise_in_the_cell's_pressure_from_start_to_top_GPa": 0.52}}, {"cell": 3, "solution_energy_eV": {"r²SCAN": 2.05, "PBEsol": 1.74, "RPBE": 2.05}, "barrier_eV": {"r²SCAN": 1.83, "PBEsol": 1.76, "RPBE": 1.81}, "top_over_the_element_eV": {"r²SCAN": 3.88, "PBEsol": 3.5, "RPBE": 3.85}, "end_over_start_eV": {"r²SCAN": 0.97, "PBEsol": 0.78, "RPBE": 0.91}, "log10_of_the_hop's_rate_per_s": {"100 °C": {"r²SCAN": -11.8, "PBEsol": -10.9, "RPBE": -11.5, "spread": 0.9}, "400 °C": {"r²SCAN": -0.6, "PBEsol": 0.0, "RPBE": -0.4, "spread": 0.6}}, "in_r²SCAN": {"start's_distance_from_the_void_Å": 0.6, "at_the_start": {"neighbours": {"B": {"count": 5, "shortest_Å": 2.36, "mean_Å": 2.5}, "Zr": {"count": 6, "shortest_Å": 2.81, "mean_Å": 2.96}}, "charge_e": -0.12, "volume_Å³": 20.2, "moment_μB": 0.0, "atoms_near": "B 2.18 0.90 0.15; B -1.93 -1.20 -0.95; B -1.35 0.23 -2.15; B 1.34 1.67 1.41; B -1.25 1.82 -1.34; Zr -2.64 0.84 0.48; Zr 1.80 -1.65 1.51; Zr 1.11 -1.09 -2.43; Zr -1.48 -2.31 1.27; Zr -0.35 0.31 3.01; B -0.01 2.44 1.89; B 2.42 1.29 -1.53; Zr 0.51 3.08 -0.35; B -3.11 -0.24 -1.53; B -1.60 -2.84 -1.24; B 0.02 -3.43 -0.70"}, "host_atoms_displaced_over_1_Å_at_the_start": {"B": 1}, "rise_in_the_cell's_pressure_on_insertion_GPa": 2.75, "estimated_change_at_a_relaxed_volume_eV": {"solution_energy": -0.16, "barrier": -0.03}, "at_the_top": {"neighbours": {"B": {"count": 3, "shortest_Å": 2.34, "mean_Å": 2.38}, "Zr": {"count": 6, "shortest_Å": 2.69, "mean_Å": 2.87}}, "charge_e": null, "moment_μB": 0.0, "atoms_near": "B -2.03 1.11 -0.33; B -2.20 -0.58 -0.61; B -0.03 -1.78 1.69; Zr -1.83 -0.05 1.97; Zr 1.15 1.47 -1.94; Zr -0.45 -1.47 -2.26; Zr 1.53 0.90 2.12; Zr 2.61 -1.30 -0.21; B 0.30 -1.04 3.03; B 1.03 -2.89 0.98; B 0.84 -3.04 -0.75; B 1.68 -1.67 2.22; B -1.41 2.63 -1.51; Zr -1.63 -2.97 0.40"}, "moving_most_across_the_top": "B, 2.5 Å from the guest", "at_the_end": {"neighbours": {"B": {"count": 5, "shortest_Å": 2.36, "mean_Å": 2.59}, "Zr": {"count": 6, "shortest_Å": 2.67, "mean_Å": 2.8}}, "charge_e": -0.28, "volume_Å³": 19.5, "moment_μB": 0.0}, "jump_Å": 3.03, "neighbours_left_behind": 8, "other_atoms_that_moved_over_1_Å": ["B 2.6", "B 2.0", "B 1.1"], "band": [[0.0, 0.0], [0.2, 0.42], [0.2, 1.7], [0.2, 0.75], [0.1, 1.08], [0.2, 0.76], [0.8, 1.1], [1.8, 1.57], [2.4, 1.86], [2.9, 1.28], [3.0, 0.85]], "other_bands'_tops_eV": ["2.24 (unfinished)", "2.40 (unfinished)"], "proposed_paths_that_gave_no_band": 1, "moved_with_spin": false, "rise_in_the_cell's_pressure_from_start_to_top_GPa": 0.24}}], "run_times": ["a search for paths on the learned potential PET-MAD-S 1.6 (121 atoms): 5,717 s on 16 vCPUs (Intel Xeon).", "r²SCAN relaxations and elastic bands in our DFT code, for a guest in a void, 20 runs (121 atoms): 20 to 79 s each on one H100.", "searches for saddles and their ends with a learned potential, and not DFT, 9 runs (121 atoms): 16 to 108 s each on one shared H100.", "a search for paths on the learned potential PET-MAD-S 1.6, 4 runs (121 atoms): 1,009 to 2,729 s each on 4 vCPUs (AMD EPYC, Intel Xeon).", "searches for lower electronic states, and single points in r²SCAN, PBEsol and RPBE, in our DFT code, 8 runs (120 to 121 atoms): 23 to 59 s each on one H100.", "r²SCAN relaxation of an element's crystal in our DFT code (2 atoms): 33 s on 8 vCPUs (AMD EPYC).", "PBEsol relaxation of an element's crystal in our DFT code (2 atoms): 26 s on 8 vCPUs (AMD EPYC).", "RPBE relaxation of an element's crystal in our DFT code (2 atoms): 28 s on 8 vCPUs (AMD EPYC).", "searches for lower electronic states, and single points in r²SCAN, PBEsol and RPBE, in our DFT code (120 atoms): 20 s on one H200."]}